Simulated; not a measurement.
{"formula": "Hf2SnC", "space_group": "P6_3/mmc", "property": "surface energy and work function", "of": {"face": "(1 0 -1 1)", "terminations": ["Sn, with Hf at 0.48 Å and C at 1.18 Å beneath it as cut", "Hf, with C at 1.18 Å beneath it as cut"]}, "method": {"name": "r²SCAN on a slab", "program": "dft", "known_error": "In our r²SCAN tests, work functions were 0.2 eV too low on average and up to 0.7 (37 faces of 16 crystals), and five elements' mean surface energies within 21% of measurement; compounds' are untested."}, "notes": ["The surface stress is rough: in our test on one face of a metal, it went from 0.8 to 1.9 N/m with the mesh and the thickness.", "The cut isn't flat, but goes round some atoms.", "The cut breaks 24.5 Hf–Hf (3.12 to 3.33 Å), 10.2 Hf–Sn (3.06 Å), 8.2 Hf–C (2.28 Å) and 8.2 Sn–Sn (3.33 Å) bonds per nm², for the two new faces together.", "The slab's two sides differ, so its energy and stress are their means, and any pair of numbers is in the order of the terminations.", "The slab is bare and stoichiometric. A learned potential (PET-OMat) chose its cut and starting positions, from which r²SCAN relaxed it, with its middle held. A reconstruction may have been missed, and no other thickness was tried.", "The values leave out spin–orbit coupling."], "values": {"mean_surface_energy_J_per_m2": 1.85, "work_function_eV": [3.88, 3.6], "mean_tensile_surface_stress_averaged_over_directions_N_per_m": 2.3, "outer_atoms_move_out_from_slab_middle_A": [{"Sn": 0.08}, {"Hf": -0.18}]}, "structure": {"cell": {"a": 3.329, "c": 14.432}, "sites": [["Hf", "4f", "1/3", "2/3", 0.585], ["Sn", "2c", "1/3", "2/3", 0.25], ["C", "2a", 0, 0, 0]], "relaxed_in": "r²SCAN", "starting_structure": "a calculated one from the Materials Project", "slab": {"atoms": 32, "thickness_A": 11.3, "surface_cell": {"a": 3.33, "b": 14.81, "gamma": 83.5}}}, "ground_state": {"method": "r²SCAN", "program": "dft", "energy_above_hull_meV_per_atom": 0, "magnetic_order": "none"}, "run_times": {"this_property": ["The learned potential PET-OMat, first guess at the structure, which DFT may not use (8 atoms): 9 s on 4 vCPUs (AMD EPYC).", "The learned potential PET-OMat, screening and relaxations of candidate slabs, 3 runs (at most 112 atoms): from 46 s (1 face) to 3.0 min (13 faces) on 16 vCPUs, summing to 5.2 min.", "r²SCAN relaxation in a fixed cell (8 atoms, 121 k-points, cell with vacuum, 5 steps): 23 s on 4 vCPUs (Intel Xeon 6975P-C).", "r²SCAN relaxation in a fixed cell (32 atoms, 33 k-points, cell with vacuum, 6 steps): 58 s on 16 vCPUs (AMD EPYC).", "r²SCAN single point, 3 runs (8 atoms): from 22 s (1,445 k-points) to 3.3 min (1,564 k-points) on 4 vCPUs, summing to 5.0 min.", "r²SCAN single point (32 atoms, 68 k-points, cell with vacuum): 7 s on one H100 GPU.", "r²SCAN single point, 2 runs: 1.8 min (8 atoms, 1,564 k-points) and 3.8 min (32 atoms, 68 k-points, cell with vacuum) on 4 vCPUs (Intel Xeon).", "r²SCAN relaxation in a fixed cell (32 atoms, 33 k-points, cell with vacuum, 6 steps): 2.1 min on 16 vCPUs (AMD EPYC).", "Together these used 2.9 vCPU-hours and 7 s of an H100.", "These runs were for 3 cuts of its faces together."]}}